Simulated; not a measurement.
{"film": "amorphous In–Ga–Zn oxide (In:Ga:Zn = 1:3:6)", "defect": "one added Cl", "series": "Added Cl atoms in amorphous In–Ga–Zn oxide (In:Ga:Zn = 1:3:6), from site to site", "method": "Plane-wave PAW DFT in our DFT code, at the one k-point (¼, ¼, ¼) and at the film's own fixed lattice. r²SCAN found the structures, with the middle of a smooth cutoff at 330 eV in the searches and then at 540 eV. HSE06, DD-PBE0 and HISS are single points at those structures, at 510 eV. DD-PBE0 has 1/ε∞ = 0.288 of exact exchange, by the film's calculated ε∞, and HISS is a double range-separated hybrid. An even number of electrons was relaxed without spin, and then tested for a lower magnetic state in r²SCAN, but not in the hybrids. \"HSE06, relaxed\" is no single point, but has each structure converged again in HSE06. At each charge DFT relaxed starting structures about the site. Where a first round of those gave a form of the wanted sort, with an even number of electrons, a learned potential proposed more. The lowest form of that sort was taken, which needn't be the lowest in the cell. Where hops were searched, it then settled, step by step, into any lower minimum that it reaches with its charge kept, either over less than 0.2 eV or, if that minimum is no hop away, by a way no higher than its lowest hop. The film wasn't annealed about it. Only the ion Cl⁻ was searched, between the film's atoms or in the place of an O that it pushes out. The first starts lay within about 3.5 Å of the chosen O, and were followed wherever they relaxed to. A formation energy has the Fermi level at the same method's conduction edge, counts Cl from ½Cl₂ at rest, and has Kumagai and Oba's correction for a charge's images. The edges are from a 2×2×2 mesh through Γ. Electrons that spread over more than a quarter of the atoms are the band's, and give no value. Atoms' charges and spins, lengths and harmonic wavenumbers are r²SCAN's, the last with all but the defect's own atoms held. A free energy adds the ideal gases, those atoms' modes and an O₂'s spin states, less the chosen O's three modes for each O of the film that those atoms include or replace, and no other change in the film's vibrations or edges. To see whether the glass itself had relaxed, each of r²SCAN's forms was undone and relaxed, which can miss a gain. A form one hop away wasn't, and may include one. It's the end of a hop that was recorded, and others may end lower. In, Ga and Zn count as bonded to O, F or N within 2.65, 2.35 and 2.5 Å, and to Cl within 0.35 more. Two anions are bonded within 2.1 Å, or 2.3 with Cl. A metal's count of O leaves out an added O₂. Its bond to O is broken or made if it passes that length by 0.15 Å on both sides. Coordinates are in Å from the middle of the defect's anions, or from the O that has most of a lone hole, as are a form's distances to the chosen site and to other forms. The film's change leaves out any atom that is added or taken out, with its bonds.", "film's_making": "The film is modelled by 8 cubic, periodic and stoichiometric cells of 154 atoms, with no surface and no hydrogen of their own. A learned potential cooled each from a melt, at 10 K/ps from 1,900 to 700 K, at no pressure. r²SCAN relaxed the cells to zero pressure, though a cube keeps a shear stress of about 1 GPa, and aged them: it put a vacancy (neutral, and +2) or a proton at each O, or a hydride beside each metal atom, relaxed, undid that and relaxed again, and kept any form that was over 0.04 eV lower with no O–O or metal–metal bond. A wider search can still find lower ones. A sputtered or ALD film isn't made so, and its structure may differ.", "known_errors": "At 30 sites of ten such defects in three compositions, r²SCAN's search was repeated with up to twice the starts and other random shakes. Of their 55 forms, 51 kept their energy within 0.05 eV. The other four differed by 0.3 to 0.5 eV (20 to 35% of r²SCAN's mean gap), two each way, so a search can miss a lower form. In cells four times as large, relaxed again in r²SCAN at the lower cutoff and with no new search, 55 formation energies moved by 0.13 eV, and 39 levels by 0.12 (root mean squares; both about 9% of that gap). Those of charged added O, of two holes and of two trapped electrons moved by up to 0.5. At the same structures, 16 r²SCAN levels differed in VASP by 0.04 eV, and 47 formation energies by 0.08 (root mean squares; 3 and 6% of that gap).", "lab_check": "No energy or level of this defect in an amorphous film was compared with a measurement, so those and their trends with composition are unchecked. In crystals, the enthalpies of making ZnCl₂, GaCl₃ and InCl₃ from their metals' oxides and Cl₂, with O₂ given off, were compared with measured ones, at 298 K and with r²SCAN's harmonic modes. HSE06's were 0.06 eV off for each Cl (a root mean square; 25% of these small enthalpies), within our bar of 0.2 eV, r²SCAN's 28%, DD-PBE0's 24% and HISS's 9%. HSE06's changes between metals were off by 12% of the measured changes, within our bar of 50%. None has dispersion, which would lower these open crystals, so errors may cancel there. HSE06's gap of amorphous InGaZnO₄ is 21% under measured ones, and DD-PBE0's and HISS's are 8 to 9% over.", "cell": {"atoms": "In7 Ga21 Zn42 O84", "side_Å": 12.47, "film's_density_g/cm³": 5.44}, "site": "cell 4, site 70, an O that was chosen at random, apart from its cell's others, though its defect then led to a lower form of the cell", "cell's_gap_eV": {"r²SCAN": 1.38, "HSE06": 2.58, "DD-PBE0": 3.66, "HISS": 3.48, "HSE06, relaxed": 2.61}, "calculated_static_permittivity_in_the_correction": 11.7, "charges": [{"charge": "−1", "starting_structures": "45", "it_is": "a chloride ion", "its_anions": [{"atom": "Cl", "its_metals_(and_how_many_O_each_has)": "In at 2.55 Å (5 O), Zn at 2.58 Å (3 O), Zn at 2.64 Å (4 O)", "Bader_charge_e": -0.68}], "from_the_chosen_site_Å": 4.48, "film's_change": {"furthest_move": "O by 1.51 Å", "move_over_0.5_Å": "2 O and 1 Zn", "bonds_broken": "1 Zn–O", "bonds_made": "1 In–O and 1 Zn–O"}, "atoms_within_3.5_Å_xyz": "Cl 0.00 0.00 0.00; In 2.12 0.82 -1.14; Zn 1.75 -1.41 1.26; Zn -0.93 -0.85 -2.32; Zn -1.01 2.67 -0.47; O 0.80 2.49 -1.32; O -2.44 1.72 0.42; O 0.27 -2.52 1.65; O -0.76 -0.11 2.95; O 1.03 -0.95 -2.73; O 2.98 -0.85 -0.10; Zn 0.82 0.99 2.87; O -2.64 -1.11 -1.40; Ga -3.23 0.07 -0.15; Zn -2.19 1.06 2.32", "its_own_atoms'_wavenumbers_cm⁻¹": [245, 199, 130], "formation_energy_eV": {"r²SCAN": -1.52, "HSE06": -1.43, "DD-PBE0": -1.97, "HISS": -2.03, "HSE06, relaxed": -1.45}, "of_which_the_images'_correction_in_r²SCAN_eV": 0.11, "to_add_for_a_free_energy_eV": {"against": "1 bar of Cl₂", "100 °C": 0.34}}], "notes": ["Adding this defect and undoing it lowered the cell by 0.30 eV in r²SCAN, so the search began again from the lower cell, in which the chosen O may have moved, and all values are counted from that.", "At charge −1, this is the form into which it settled while its hops were searched, 0.05 eV under the first search's lowest in r²SCAN."], "note_on_the_runs": "A run of rough relaxations has up to four, with the time of all and the steps of the longest.", "run_times": ["rough r²SCAN relaxations of a search, in our DFT code, 29 runs (154 to 155 atoms): 64 to 1,164 s each on 4 vCPUs (AMD EPYC, Intel Xeon).", "relaxations with a learned potential, and not DFT, 2 runs (155 atoms): 6 to 7 s each on one shared H100.", "r²SCAN relaxation and single point, in our DFT code, 3 runs (154 to 155 atoms): 121 to 211 s each on 8 vCPUs (AMD EPYC, Intel Xeon).", "single points in HSE06, DD-PBE0, HISS, with the search for lower states, in our DFT code (155 atoms): 715 s on 16 vCPUs (AMD EPYC).", "HSE06 relaxation and single point, in our DFT code (155 atoms): 461 s on 16 vCPUs (AMD EPYC).", "r²SCAN force constants by finite differences, in our DFT code, 3 runs (154 to 155 atoms): 156 to 527 s each on 8 vCPUs (AMD EPYC, Intel Xeon).", "the molecule Cl₂ in each method, with its modes, in our DFT code (2 atoms): 319 s on 8 vCPUs (Intel Xeon).", "single points in HSE06, DD-PBE0, HISS, with the search for lower states, in our DFT code, 2 runs (154 to 155 atoms): 43 to 83 s each on one H100.", "HSE06 relaxation and single point, in our DFT code, 2 runs (154 to 155 atoms): 22 to 23 s each on one H100.", "rough r²SCAN relaxations of a search, in our DFT code (154 atoms): 46 s on 8 vCPUs (AMD EPYC).", "single points in r²SCAN, HSE06, DD-PBE0, HISS, with the search for lower states, in our DFT code (154 atoms): 165 s on one H100.", "single points in HSE06, with the search for lower states, in our DFT code (154 atoms): 38 s on one H100.", "r²SCAN relaxation and single point, in our DFT code (154 atoms): 20 s on one H200."]}